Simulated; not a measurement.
{"formula": "SiC", "space_group": "F-43m", "property": "point defect", "of": {"defect": "As on Si's site"}, "method": {"name": "HSE06 supercell at one k-point, with the atoms relaxed from where r²SCAN left them after a search in PBEsol, and corrected for its size, with r²SCAN's changes of energy in a larger supercell of 144 atoms", "program": "VASP 6.6.1, with our DFT code for the band gap and the permittivities, and pydefect 0.10.1 for the correction", "known_error": "Twenty donors' levels were 0.13 eV from measured ones on average, but the eight deeper than 0.1 eV were 0.3 off and the worst 1.2; those tests had no larger supercell and no relaxation in the hybrid."}, "notes": ["Charges from +1 to −1 were calculated, in a supercell of 72 atoms whose images lie 9.7 Å apart. There, at one mean-value k-point, away from Γ, VASP relaxed seven defect structures with PBEsol, and then, with r²SCAN, the best at each charge that the defect held. A relaxation stops, often at its first step in the second functional, once it is predicted to gain under 4 meV more in the first or 8 meV in the second, and that gain is counted. One that runs out of steps may have up to 50 meV left. The size correction (after Kumagai and Oba) uses a static permittivity of 9.8.", "A DX centre isn't ruled out, since the search has missed that deep state of charge −1 in other such donors. Only the nearest neighbours are listed, so longer bonds may be left out.", "A shallow level's depth isn't the hybrid's own, since the model takes its mass and permittivity from the study in r²SCAN.", "The remaining notes are on the crystal's structure and ground state.", "The gap in r²SCAN is typically 20 to 30% too narrow, by our tests."], "caution": "Some of these results are doubtful; see the notes after them.", "values": {"host_band_gap_eV": 2.23, "stable_charges": [1, 0], "further_charges_may_be_stable": true, "transition_levels": [{"charges": "+1/0", "above_valence_band_eV": 2.19, "below_conduction_band_eV": 0.04, "kind": "shallow donor"}]}, "measured": ["Measured on SiC (4H, P63mc): defect level below the conduction band 66.8 meV (for As, donor, hexagonal site).", "Measured on SiC (4H, P63mc): defect level below the conduction band 0.067 eV (for As, donor, hexagonal site, Hall effect).", "Measured on SiC (4H, P63mc): defect level below the conduction band 66.8 meV, or 0.0668 eV (for As, donor, hexagonal site).", "Measured on SiC (4H, P63mc): defect level below the conduction band 127 meV (for As, donor, cubic site)."], "structure": {"cell": {"a": 4.356}, "sites": [["Si", "4a", 0, 0, 0], ["C", "4c", 0.25, 0.25, 0.25]], "relaxed_in": "r²SCAN", "starting_structure": "a measured one from the Crystallography Open Database"}, "ground_state": {"method": "r²SCAN", "program": "our DFT code", "energy_above_hull_meV_per_atom": 0, "magnetic_order": "none"}, "notes_on_the_results": {"notes": ["VASP then relaxed the perfect cell and two of the defect's structures in HSE06, on the same lattice. The perfect cell's atoms hardly moved. The valence-band top is the perfect cell's highest level, moved by r²SCAN's step from its k-point to the true top, and the gap of 2.2 eV is HSE06's by our DFT code.", "With r²SCAN, VASP also relaxed the states that are stable or nearly so in a larger supercell, of 144 atoms whose images lie 12.7 Å apart, and corrected them likewise. That changed their energies by −0.01 eV at +1. HSE06 wasn't run in that cell, and its energies at those charges are given the same changes.", "As the Fermi level rises through the gap, the defect's charge goes from +1 to 0. (+1/0) is shallow: no deeper state of its electron was found, and a hydrogen-like model with a calculated band mass of 0.29 free-electron masses binds it by roughly 0.042 eV. No negative state was found to be stable in the gap.", "Counting from the valence-band top, the study from r²SCAN's energies, in the same gap, has (+1/0) shallow, about 0.042 eV from the conduction-band bottom by a hydrogen-like model.", "At a charge of +1, it has 4 C at 1.93 Å, where Si had 4 C at 1.89 Å.", "In HSE06 some of the charge is in a band at a charge of 0, so that state is left out.", "The defect's own relaxation in HSE06 gained 0.00 eV at +1.", "These further numbers aren't settled. A state at a charge of 0 isn't counted, since some of the charge is in a band. If it is counted, then by HSE06's own states, at +1 and 0, (+1/0) lies 0.34 eV inside the conduction band. The energy of so spread an electron depends on the cell. At its one k-point, the perfect crystal's lowest empty level lies 0.76 eV above the conduction-band bottom, and the electron gains up to 0.18 eV by exchange with itself.", "The remaining notes are on the crystal's structure and ground state.", "One structure of this formula that might lie lower, SiC (space group R3m, with 98 atoms in its primitive cell), went uncalculated, so the energy above the hull may be too low."]}, "run_times": {"this_property": ["Our DFT code, r²SCAN single point (2 atoms, 432 k-points): 3 s on 4 vCPUs (AMD EPYC).", "Our DFT code, HSE06 single point with band energies (2 atoms, 432 k-points, bands at 1 k-point): 4 s on 16 vCPUs (AMD EPYC).", "Our DFT code, r²SCAN single point with band energies (2 atoms, 10×10×10 k-mesh, bands at 4 k-points): 3 s on 4 vCPUs (AMD EPYC).", "Our DFT code, r²SCAN DFPT Γ-point phonons, permittivity and Born charges with their ground state (2 atoms, 432 k-points, 432-point k-mesh for the density and further k-points of its own for the field's response): 5 s on 4 vCPUs (AMD EPYC).", "pydefect, finite-size charge corrections, 8 runs: 2 to 4 s each on 4 vCPUs, summing to 23 s.", "Its runs, timed or not, include those on the perfect crystal, and the semilocal search for the defect's structures."]}}